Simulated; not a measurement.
{"step": "C2H2* → 2 CH*", "face": "tetragonal MoSi₂(112)", "about": "Part of a network of reactions for the thermal atomic layer deposition of MoSi2 on itself. The slab was cut from the crystal at rev-vdW-DF2's lattice (a = 3.215, c = 7.867 Å), and is 8.3 Å thick, with its lowest 57% of atoms held and Si outermost. In rev-vdW-DF2 it had the lowest surface energy of 19 endings of 9 low-index faces that aren't polar, each in its smallest cell, at chemical potentials midway between those of the film's equilibria with its two neighbouring solids. In rev-vdW-DF2's tests of this slab with Cl, CO and an adatom, a finer k-mesh than the energies' moved an energy of adsorption by up to 0.02 eV (1.8%), a wider cell (where the site was the same) by 0.03 eV (2.3%), and more held layers by 0.09 eV (7.4%), where the percentages are of those energies' mean size. Its outer atoms shift off their symmetric places, in patterns that lie within 0.02 eV a cell of one another. The film is taken to be this form of the crystal, though it may grow in another, or be amorphous.", "method": "Plane-wave PAW DFT in our DFT code. rev-vdW-DF2 made the structures and vibrations, from starts that learned potentials proposed, and r²SCAN+rVV10, optB88-vdW and RPBE are single points on those structures. optB88-vdW is close kin to rev-vdW-DF2, so their agreement shows little, and RPBE has no dispersion, so it binds large fragments too weakly. A star marks what is adsorbed. Each fragment is alone in its cell on a clean face, where a film that grows is crowded and rough. Energies are electronic, with no zero-point energy unless they say so. The slab is Mo24Si60, with its lowest 48 atoms held, in a cell of 1.24 nm² by 22.5 Å, with a dipole correction. Its k-mesh is 2×2 shifted for structures and 3×3 for energies, which are extrapolated from a Gaussian smearing of 0.2 eV. Each energy had a search for lower electronic states. rev-vdW-DF2's also tested for a magnet, and the other methods have spin only where it found one. Wavenumbers are with the slab held still, so by the reduced mass the stretch of a bond to one of its atoms is too low, by up to about half where that atom is much the lighter. Reactants and products are each at their lowest found, and apart, from runs that aren't among those timed here. Free molecules and solids were relaxed in rev-vdW-DF2 too, in cells and meshes of their own, and each method has one cutoff for them and the slab. Atoms count as bonded within 1.22 times the sum of their covalent radii plus 0.1 Å, and hollows of different stacking aren't told apart.", "search": "The learned potential PET-MAD began 18 scans and 40 guesses with the bonds half made, and refined the lowest, which it also tried at 24 other places. Another learned potential climbed from 32 copies of the lowest tops. DFT tried 3 of the lowest paths, and a lower one may exist. Moves between sites and conformers are taken to be faster than the step. One calculator jumped between all these structures, which is the likely cause of any warning on its trajectory's energy.", "known_errors": ["Against 15 barriers of small molecules on Ru, Rh, Ir and NiAl, derived from measurements (three are those of functionals that match molecular beams, one of them RPBE), the mean absolute error was 0.41 eV (46% of the mean size) in rev-vdW-DF2, 0.50 (55%) in r²SCAN+rVV10, 0.35 (39%) in optB88-vdW and 0.16 (18%) in RPBE. On average rev-vdW-DF2 put the 7 from the gas 0.56 eV (77%) too low, the 5 splittings on the surface 0.29 eV (31%) too low and the 3 recombinations 0.28 eV (22%) too high. In rev-vdW-DF2, 29 differences between them of over 0.2 eV (0.87 on average) were 58% off, and 86% had the right sign. So rev-vdW-DF2 missed our pass mark (0.2 eV and 25%, with differences under 50% off and 85% right in sign). RPBE met it. Trends between faces are barely tested. No measured case had a halogen, a precursor or a large ligand, or was on Mo or a silicide.", "A random 162 steps were searched again on PET-MAD alone, about three times as hard and from another seed. In rev-vdW-DF2 its top was over 0.1 eV lower (about 14% of a typical barrier) in 24, and that much higher in 11. Only 10 of the lower ones were converged saddles that lead to the products, and those were at most 0.5 eV lower.", "As a test of the program alone, VASP made r²SCAN+rVV10 single points on the same structures for 1099 steps of smaller fragments without spin. Its barriers differed from our DFT code's by a mean 0.004 eV (0.6% of their mean size), and by at most 0.03."], "outcome": "The top is a saddle that was converged on DFT's forces, with a negative curvature along its mode. DFT relaxations from its two sides gave the structures before and after it. Those could stop at 0.05 eV/Å, so either may be a shelf and no true minimum.", "top_above_the_reactants_eV": {"rev-vdW-DF2": 1.09, "r²SCAN+rVV10": 1.2, "optB88-vdW": 1.07, "RPBE": 1.12, "range": "0.13 eV, 12% of their mean size (0.13 eV without RPBE)"}, "top_above_the_free_molecule_eV": {"rev-vdW-DF2": -1.24, "r²SCAN+rVV10": -1.39, "optB88-vdW": -1.16, "RPBE": -0.52, "range": "0.87 eV, 81% of their mean size (0.23 eV without RPBE)", "signs": "agree"}, "reaction_energy_eV": {"rev-vdW-DF2": -0.58, "r²SCAN+rVV10": -0.62, "optB88-vdW": -0.63, "RPBE": -0.54, "range": "0.09 eV, 15% of their mean size (0.05 eV without RPBE)", "signs": "agree"}, "rates": {"about": "By transition-state theory, at kT/h over the highest in free energy of the top and the two sides, with no tunnelling, diffusion or count of equivalent paths. Where two fragments meet, a constant is per site, and is to be multiplied by both coverages. The adsorbate's atoms vibrate harmonically on a rigid slab, with imaginary modes and those under 50 cm⁻¹ raised to that, which understates the entropy of what is loosely bound.", "°C": [200, 300, 400], "forward": {"rev-vdW-DF2_zero_point_change_to_the_top_eV": -0.08, "rev-vdW-DF2_prefactor_over_the_top_at_300_°C_per_s": "8.8e+12", "log10_rate_constant_per_s": {"rev-vdW-DF2": [2.2, 4.1, 5.5], "r²SCAN+rVV10": [1.0, 3.1, 4.6], "optB88-vdW": [2.3, 4.2, 5.6], "RPBE": [1.8, 3.8, 5.2], "range": [1.3, 1.1, 1.0], "range_without_RPBE": [1.3, 1.1, 1.0]}}, "backward": {"rev-vdW-DF2_zero_point_change_to_the_top_eV": -0.03, "rev-vdW-DF2_prefactor_over_the_top_at_300_°C_per_s": "8.2e+12", "log10_rate_constant_per_s": {"rev-vdW-DF2": [-4.5, -1.4, 0.7], "r²SCAN+rVV10": [-6.1, -2.7, -0.4], "optB88-vdW": [-4.9, -1.7, 0.5], "RPBE": [-4.5, -1.4, 0.7], "range": [1.6, 1.3, 1.1], "range_without_RPBE": [1.6, 1.3, 1.1]}}, "from_the_gas": {"about": "Of an ideal gas that is trapped at every collision, and then either leaves or takes this step, on 15 sites a nm².", "collisions_per_site_and_s_at_10_Pa": [16000.0, 14000.0, 13000.0], "log10_chance_per_collision": {"rev-vdW-DF2": [0.0, 0.0, 0.0], "r²SCAN+rVV10": [0.0, 0.0, 0.0], "optB88-vdW": [0.0, 0.0, 0.0], "RPBE": [0.0, -0.2, -0.5], "range": [0.0, 0.2, 0.5], "range_without_RPBE": [0.0, 0.0, 0.0]}}}, "in_rev-vdW-DF2": {"apart": {"C2H2*": "C to 1 Mo and 1 Si (×2)", "CH*": "C to 1 Mo and 2 Si"}, "along_the_path": {"before": {"eV_against_the_top_on_the_structures_mesh": -1.07, "parting_C1–C3_Å": 1.44, "bonded": "C to 1 Mo and 1 Si (×2)"}, "top": {"eV_against_the_top_on_the_structures_mesh": 0.0, "parting_C1–C3_Å": 2.24, "bonded": "C to 1 Mo and 2 Si; C to 1 Mo and 1 Si"}, "after": {"eV_against_the_top_on_the_structures_mesh": -0.5, "parting_C1–C3_Å": 3.5, "bonded": "C to 1 Mo and 2 Si; C to 1 Mo and 3 Si"}}, "at_the_top": {"bonds_to_the_slab_Å": {"C1–Si(s)": [1.87, 1.89], "C1–Mo(s)": [2.31], "C3–Si(s)": [1.79], "C3–Mo(s)": [2.09]}, "own_bonds_Å": {"C1–H2": 1.1, "C3–H4": 1.09}, "bader_charge_e": -2.51, "bader_charges_e": {"C1": -1.54, "H2": 0.08, "C3": -1.12, "H4": 0.07}, "work_function_eV": {"clean": 4.58, "with_it": 4.34}, "d_band_centre_of_the_bonded_atoms_when_clean_eV": -0.28, "largest_move_of_a_slab_atom_Å": 0.6, "wavenumbers_cm-1": "154i 319 444 508 607 651 679 766 842 853 3030 3078", "structure_Å": "C1 0.00 0.00 0.67; H2 -0.34 -0.08 1.71; C3 -0.45 -2.19 0.80; H4 0.10 -2.35 1.73; Mo(s) -0.02 -1.47 -1.11; Si(s) -0.99 1.14 -0.43; Si(s) 1.81 0.07 0.14; Si(s) -1.97 -2.80 0.07"}}, "notes": ["No barrier was sought between the gas and its adsorbed state."], "doubts": ["Some of these results are doubtful; see the notes after them."], "notes_on_the_results": {"doubts": ["CH* moves distant atoms of the slab by up to 0.46 Å, so its energy may include a change of the face itself.", "The top moves distant atoms of the slab by up to 0.5 Å, so its energy may include a change of the face itself."]}, "run_times": ["a search for a fragment's poses with the learned potential PET-MAD (88 atoms): 133 s on 16 vCPUs (AMD EPYC).", "a search for a step's saddles with the learned potential PET-MAD (88 atoms): 1,080 s on 16 vCPUs (AMD EPYC).", "rev-vdW-DF2 search for a saddle and its ends in our DFT code, with the learned potential PET-MAD choosing the steps, 2 runs (88 atoms): 300 to 661 s each on 16 vCPUs (AMD EPYC).", "rev-vdW-DF2 relaxation of a slab in our DFT code (84 atoms): 23 s on 16 vCPUs (AMD EPYC).", "rev-vdW-DF2 single point on a slab in our DFT code, with a search for lower electronic states, 3 runs (84 to 88 atoms): 14 to 277 s each on 16 vCPUs (AMD EPYC).", "r²SCAN+rVV10 single point on a slab in our DFT code, with a search for lower electronic states, 2 runs (84 to 88 atoms): 67 to 156 s each on 16 vCPUs (AMD EPYC).", "optB88-vdW single point on a slab in our DFT code, with a search for lower electronic states, 2 runs (84 to 88 atoms): 36 to 39 s each on 16 vCPUs (AMD EPYC).", "RPBE single point on a slab in our DFT code, with a search for lower electronic states, 2 runs (84 to 88 atoms): 15 to 32 s each on 16 vCPUs (AMD EPYC).", "searches for saddles and their ends with a learned potential, and not DFT (88 atoms): 20 s on one shared H100.", "rev-vdW-DF2 force constants of an adsorbate by finite differences in our DFT code (88 atoms): 267 s on 16 vCPUs (AMD EPYC)."]}